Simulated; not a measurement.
{"formula": "Bi2AsS2", "space_group": "C2/m", "property": "point defect", "of": {"defect": "Bi vacancy", "site": ["Bi", "4i", 0.2736, 0, 0.8331]}, "method": {"name": "HSE06 supercell at one k-point, with the atoms held where r²SCAN+rVV10 left them after a search in PBEsol, and corrected for its size", "program": "VASP 6.6.1, with our DFT code for the band gap and the permittivities, and pydefect 0.10.1 for the correction", "known_error": "This sort of defect wasn't checked systematically, but donors' levels deeper than 0.1 eV were 0.3 eV from measured ones on average, and anion vacancies' 0.5 eV."}, "notes": ["Charges from +3 to −3 were calculated, in a supercell of 50 atoms whose images lie 10.8 Å apart. There, at one mean-value k-point, away from Γ, VASP relaxed 25 defect structures with PBEsol, and then, with r²SCAN+rVV10, the best at each charge that the defect held. A relaxation stops, often at its first step in the second functional, once it is predicted to gain under 4 meV more in the first or 8 meV in the second, and that gain is counted. One that runs out of steps may have up to 50 meV left. The size correction (after Kumagai and Oba) uses a static permittivity of 17 to 65 by axis, from our DFT code's perturbation theory with r²SCAN. That functional gives this crystal a direct gap of only 0.53 eV, so the permittivity is a rough one, from a coarse k-mesh that avoids the points of high symmetry. Of two sites it is on the one that is lowest at a charge of +1, by 1.46 eV in PBEsol. Its other charges were started only there, and on another site its levels may differ.", "Only the nearest neighbours are listed, so longer bonds may be left out.", "The remaining notes are on the crystal's structure and ground state.", "Without spin–orbit coupling, the gap in r²SCAN+rVV10 of a compound of Pb, Bi or Po can be far wider than the real one, as it is in PbTe and Bi₂Te₃.", "With spin–orbit coupling a gap in r²SCAN+rVV10 is usually too narrow, so it needn't be nearer the real one than the gap without."], "caution": "Some of these results are doubtful; see the notes after them.", "values": {"host_band_gap_eV": 0.68}, "structure": {"cell": {"a": 10.841, "b": 4.057, "c": 12.699, "beta": 112.94}, "sites": [["Bi", "4i", 0.087, 0, 0.3975], ["Bi", "4i", 0.2736, 0, 0.8331], ["As", "4i", 0.1152, 0, 0.0088], ["S", "4i", 0.3317, 0, 0.4211], ["S", "4i", 0.4737, 0, 0.7634]], "relaxed_in": "r²SCAN+rVV10", "starting_structure": "a calculated one, made by putting other elements into a structure from the Materials Project or the Crystallography Open Database and relaxing it with the learned potential PET-OMat"}, "ground_state": {"method": "r²SCAN+rVV10", "program": "our DFT code", "energy_above_hull_meV_per_atom": 15, "magnetic_order": "none"}, "notes_on_the_results": {"notes": ["VASP then ran HSE06 on four of the defect's structures and on the perfect cell, with the atoms held. Those are the states that were stable in r²SCAN or might become so, and the hybrid hasn't tested any other charge. The valence-band top is the perfect cell's highest level, moved by r²SCAN's step from its k-point to the true top, and the gap of 0.7 eV is HSE06's by our DFT code. Spin–orbit coupling is left out, and may narrow that gap by up to about 1 eV.", "As the Fermi level rises through the gap, the defect's charge seems to go from +1 to −3. (+1/−3) isn't settled: at a charge of −2, its hole might trap itself in so polar a crystal, and no distortion that would trap it was calculated. Whatever that state's energy, the charges −1 and −3 cross 0.42 eV above the valence-band top and 0.25 eV below the conduction-band bottom. The charge of +1 may not be stable at all, since the state at a charge of −2 may lie lower.", "Counting from the valence-band top, the study from r²SCAN+rVV10's energies, in the same gap, has (+1/−3) unsettled at 0.40 eV.", "At a charge of +1, one As atom nearby moves 2.0 Å towards the site, and then has 1 S at 2.25 Å and 2 As at 2.56 to 2.60 Å, and 5 atoms have between them formed 1 As–S bond of 2.25 Å, 1 As–As bond of 2.56 Å and 1 Bi–S bond of 2.75 Å. At a charge of −3, its nearest S (at first 2.64 Å away) moves about 0.05 Å inwards, and its 2 nearest As (at first 2.78 Å away) move about 0.45 Å inwards.", "These further numbers aren't settled. By HSE06's own states, at +1, 0, −1 and −3, (+1/−3) lies 0.18 eV below the conduction-band bottom.", "The study in r²SCAN has these doubts, which the hybrid hasn't tested. Two or more of the vacancy's holes can bond the anions around it in many ways, and the search began from few of those. In our tests on cations' vacancies a wider one lowered some states by over 1 eV, and changed the stable charges of 25 of 38, mostly by adding a positive one low in the gap. So at the charges that hold that many holes the energy may be too high, and a stable charge or a level may be missing or wrong. A separate search, for the crystal's doping limits, found this defect lower, with a formation energy at the valence-band top of 2.38 eV at a charge of −3, though perhaps on another site. So a stable charge or a level may be missing or wrong here."]}, "run_times": {"this_property": ["Our DFT code, r²SCAN single point, 2 runs (10 atoms): 8 s (36 k-points) and 12 s (180 k-points) on 4 vCPUs (Intel Xeon).", "Our DFT code, r²SCAN single point with band energies, 3 runs (10 atoms): from 14 s (100 k-points, bands at 4 k-points) to 22 s (108 k-points, bands at 39 k-points) on 4 vCPUs, summing to 58 s.", "Our DFT code, HSE06 single point with band energies (10 atoms, 100 k-points, bands at 5 k-points): 4.3 min on 16 vCPUs (AMD EPYC).", "Our DFT code, r²SCAN DFPT permittivity and Born charges with their ground state (10 atoms, 40 k-points): 2.0 min on 16 vCPUs (AMD EPYC).", "Our DFT code, r²SCAN DFPT Γ-point phonons with their ground state (10 atoms, 40 k-points): 7.0 min on 16 vCPUs (AMD EPYC).", "pydefect, finite-size charge corrections, 30 runs: 2 to 4 s each on 4 vCPUs, summing to 75 s.", "Its runs, timed or not, include those on the perfect crystal, and the semilocal search for the defect's structures."]}}